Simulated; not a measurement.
{"material": "amorphous B₀.₇Mg₀.₃O₁.₃₅ on GaN", "family": "amorphous insulators on GaN and silicon carbide", "design": {"channel": "GaN", "host": "B", "guest": "Mg", "share": 0.3, "nitrogen": 0}, "what": "one periodic stack of amorphous B₀.₇Mg₀.₃O₁.₃₅ and GaN(0001), with two interfaces", "formula": "Ga120Mg18B42H18N120O90", "method": "Quenched from the melt with the learned potential PET-MAD, and partly relaxed in r²SCAN with the channel's inner planes held. The barriers use this stack's line-up, HSE06 edges for the channel, and dielectric-dependent PBE0 edges for the vibrating glass. The channel is two mirrored halves, whose backs are capped with hydrogen and face each other across a gap.", "check_against_measurements": {"summary": "Barriers for holes were compared with 18 photoemission values from three groups, mostly of simple oxides on GaN. A change of insulator within one group's values was 0.63 eV off, against 1.03 eV for predicting no change, but among the metal oxides alone it was hardly better than predicting no change. Barriers for electrons failed the same check (1.6 eV off, no better than no change), and oxynitrides, the interface's own dipole and the other properties are unchecked.", "properties": {"barrier for holes": {"bar": "missed, with an error in a change of 0.63 eV, where 0.5 was allowed and predicting no change gives 1.03", "least_change_taken_as_resolved": "0.65 eV"}}, "failed": {"barrier for electrons": "an error in a change of 1.63 eV, against a bar of 0.50 and 1.60 for predicting no change"}}, "known_limit": "Against 12 measured cases on GaN and SiC, ten of this method's conduction edges were within about 0.8 eV, as often high as low. MgO's was about 3 eV too low, and that of an oxide of Al and Ti 1.5 eV too high. So a change in the barrier for electrons between insulators was no better than predicting none.", "caveats": ["By our own rule, a cell is partly crystallised if its cations' strongest Bragg peak is over half a perfect crystal's. Glassy ones have 0.15 to 0.4 of it, and some lie between.", "The hybrid's gaps of these glasses can miss those of real films by about 2 eV either way. Silica's is 9.9 eV against a measured 8.9 (Afanas'ev and Stesmans, 2000), and MgO's barriers on GaN are 2.3 eV for holes and 0.1 for electrons, against a measured 1.2 and 2.8 (Supardan and colleagues, 2019)."], "quench_ps": 14.1, "partly_crystallised": false, "strongest_bragg_peak_of_the_cations": 0.142, "barriers_ev": {"electrons": 3.466, "holes": 2.219}, "r2scan_gap_at_one_k_point_ev": 1.724, "largest_force_left_ev_angstrom": 0.631, "structure_from_learned_potential": {"lattice_angstrom": [[9.567, 5.524, 0.0], [-9.567, 5.524, 0.0], [0.0, 0.0, 49.072]], "sites_fractional": [["Ga", 0.9929, 0.497, 0.5728], ["Ga", 0.163, 0.8382, 0.5719], ["Ga", 0.994, 0.0002, 0.5707], ["Ga", 0.1703, 0.3349, 0.571], ["Ga", 0.3251, 0.6576, 0.5744], ["Ga", 0.3257, 0.1637, 0.5715], ["Ga", 0.5038, 0.507, 0.5732], ["Ga", 0.6587, 0.8274, 0.5717], ["Ga", 0.4946, 0.9971, 0.5732], ["Ga", 0.664, 0.3315, 0.5654], ["Ga", 0.8338, 0.6718, 0.5689], ["Ga", 0.8336, 0.1602, 0.5728], ["N", 0.1597, 0.6663, 0.5608], ["N", 0.3332, 0.0019, 0.5584], ["N", 0.1636, 0.1665, 0.5579], ["N", 0.3366, 0.5014, 0.5581], ["N", 0.489, 0.8294, 0.5599], ["N", 0.4961, 0.3329, 0.5602], ["N", 0.6667, 0.6664, 0.5572], ["N", 0.8241, 0.9939, 0.5575], ["N", 0.666, 0.164, 0.56], ["N", 0.8298, 0.4987, 0.5573], ["N", 0.0003, 0.8379, 0.5574], ["N", 0.9988, 0.3336, 0.5601], ["Ga", 0.1666, 0.667, 0.52], ["Ga", 0.3336, 0.0001, 0.519], ["Ga", 0.166, 0.1666, 0.5186], ["Ga", 0.3343, 0.5011, 0.519], ["Ga", 0.498, 0.8322, 0.5198], ["Ga", 0.4976, 0.3339, 0.5187], ["Ga", 0.6662, 0.6669, 0.5184], ["Ga", 0.8318, 0.9984, 0.5186], ["Ga", 0.6666, 0.164, 0.5188], ["Ga", 0.8346, 0.5012, 0.5177], ["Ga", 0.0009, 0.8348, 0.5183], ["Ga", 0.9999, 0.3334, 0.5195], ["N", 0.0, 0.5, 0.5058], ["N", 0.1667, 0.8333, 0.5058], ["N", 0.0, 0.0, 0.5058], ["N", 0.1667, 0.3333, 0.5058], ["N", 0.3333, 0.6667, 0.5058], ["N", 0.3333, 0.1667, 0.5058], ["N", 0.5, 0.5, 0.5058], ["N", 0.6667, 0.8333, 0.5058], ["N", 0.5, 0.0, 0.5058], ["N", 0.6667, 0.3333, 0.5058], ["N", 0.8333, 0.6667, 0.5058], ["N", 0.8333, 0.1667, 0.5058], ["Ga", 0.0, 0.5, 0.4659], ["Ga", 0.1667, 0.8333, 0.4659], ["Ga", 0.0, 0.0, 0.4659], ["Ga", 0.1667, 0.3333, 0.4659], ["Ga", 0.3333, 0.6667, 0.4659], ["Ga", 0.3333, 0.1667, 0.4659], ["Ga", 0.5, 0.5, 0.4659], ["Ga", 0.6667, 0.8333, 0.4659], ["Ga", 0.5, 0.0, 0.4659], ["Ga", 0.6667, 0.3333, 0.4659], ["Ga", 0.8333, 0.6667, 0.4659], ["Ga", 0.8333, 0.1667, 0.4659], ["N", 0.1667, 0.6667, 0.4529], ["N", 0.3333, 1.0, 0.4529], ["N", 0.1667, 0.1667, 0.4529], ["N", 0.3333, 0.5, 0.4529], ["N", 0.5, 0.8333, 0.4529], ["N", 0.5, 0.3333, 0.4529], ["N", 0.6667, 0.6667, 0.4529], ["N", 0.8333, 1.0, 0.4529], ["N", 0.6667, 0.1667, 0.4529], ["N", 0.8333, 0.5, 0.4529], ["N", 0.0, 0.8333, 0.4529], ["N", 1.0, 0.3333, 0.4529], ["Ga", 0.1667, 0.6667, 0.413], ["Ga", 0.3333, 1.0, 0.413], ["Ga", 0.1667, 0.1667, 0.413], ["Ga", 0.3333, 0.5, 0.413], ["Ga", 0.5, 0.8333, 0.413], ["Ga", 0.5, 0.3333, 0.413], ["Ga", 0.6667, 0.6667, 0.413], ["Ga", 0.8333, 1.0, 0.413], ["Ga", 0.6667, 0.1667, 0.413], ["Ga", 0.8333, 0.5, 0.413], ["Ga", 0.0, 0.8333, 0.413], ["Ga", 1.0, 0.3333, 0.413], ["N", 0.0, 0.5, 0.3999], ["N", 0.1667, 0.8333, 0.3999], ["N", 0.0, 0.0, 0.3999], ["N", 0.1667, 0.3333, 0.3999], ["N", 0.3333, 0.6667, 0.3999], ["N", 0.3333, 0.1667, 0.3999], ["N", 0.5, 0.5, 0.3999], ["N", 0.6667, 0.8333, 0.3999], ["N", 0.5, 0.0, 0.3999], ["N", 0.6667, 0.3333, 0.3999], ["N", 0.8333, 0.6667, 0.3999], ["N", 0.8333, 0.1667, 0.3999], ["Ga", 0.0, 0.5, 0.3601], ["Ga", 0.1667, 0.8333, 0.3601], ["Ga", 0.0, 0.0, 0.3601], ["Ga", 0.1667, 0.3333, 0.3601], ["Ga", 0.3333, 0.6667, 0.3601], ["Ga", 0.3333, 0.1667, 0.3601], ["Ga", 0.5, 0.5, 0.3601], ["Ga", 0.6667, 0.8333, 0.3601], ["Ga", 0.5, 0.0, 0.3601], ["Ga", 0.6667, 0.3333, 0.3601], ["Ga", 0.8333, 0.6667, 0.3601], ["Ga", 0.8333, 0.1667, 0.3601], ["N", 0.1667, 0.6667, 0.347], ["N", 0.3333, 1.0, 0.347], ["N", 0.1667, 0.1667, 0.347], ["N", 0.3333, 0.5, 0.347], ["N", 0.5, 0.8333, 0.347], ["N", 0.5, 0.3333, 0.347], ["N", 0.6667, 0.6667, 0.347], ["N", 0.8333, 1.0, 0.347], ["N", 0.6667, 0.1667, 0.347], ["N", 0.8333, 0.5, 0.347], ["N", 0.0, 0.8333, 0.347], ["N", 1.0, 0.3333, 0.347], ["H", 0.3333, 1.0, 0.3262], ["H", 0.1667, 0.1667, 0.3262], ["H", 0.3333, 0.5, 0.3262], ["H", 0.5, 0.8333, 0.3262], ["H", 0.6667, 0.6667, 0.3262], ["H", 0.6667, 0.1667, 0.3262], ["H", 0.8333, 0.5, 0.3262], ["H", 0.0, 0.8333, 0.3262], ["H", 1.0, 0.3333, 0.3262], ["Ga", 0.9963, 0.496, 0.999], ["Ga", 0.1662, 0.8349, 0.9981], ["Ga", 0.9975, 0.996, 0.9998], ["Ga", 0.1719, 0.3294, 0.9989], ["Ga", 0.3384, 0.6709, 0.9997], ["Ga", 0.3284, 0.163, 0.0019], ["Ga", 0.5016, 0.5043, 0.0005], ["Ga", 0.6675, 0.8326, 0.0005], ["Ga", 0.5005, 0.9952, 0.0037], ["Ga", 0.6604, 0.3276, 0.0014], ["Ga", 0.8318, 0.6661, 0.0015], ["Ga", 0.8346, 0.1659, 0.0003], ["N", 0.1641, 0.6648, 0.0108], ["N", 0.3318, 0.998, 0.0137], ["N", 0.1616, 0.1612, 0.0138], ["N", 0.3331, 0.5009, 0.0124], ["N", 0.5037, 0.8308, 0.015], ["N", 0.4981, 0.3337, 0.0126], ["N", 0.6661, 0.6653, 0.0145], ["N", 0.8334, 0.0018, 0.0134], ["N", 0.6669, 0.1666, 0.0139], ["N", 0.8291, 0.496, 0.0127], ["N", 0.0015, 0.8307, 0.0136], ["N", 0.0058, 0.3347, 0.012], ["Ga", 0.1664, 0.6669, 0.0519], ["Ga", 0.3322, 0.9991, 0.0532], ["Ga", 0.1651, 0.1657, 0.0531], ["Ga", 0.3331, 0.5003, 0.0525], ["Ga", 0.5009, 0.8323, 0.0538], ["Ga", 0.5, 0.3339, 0.053], ["Ga", 0.6666, 0.6668, 0.0534], ["Ga", 0.8334, 0.0002, 0.0529], ["Ga", 0.6673, 0.1668, 0.0535], ["Ga", 0.8332, 0.5, 0.0529], ["Ga", 0.0011, 0.8336, 0.0529], ["Ga", 0.0015, 0.3338, 0.0523], ["N", 0.0, 0.5, 0.066], ["N", 0.1667, 0.8333, 0.066], ["N", 0.0, 0.0, 0.066], ["N", 0.1667, 0.3333, 0.066], ["N", 0.3333, 0.6667, 0.066], ["N", 0.3333, 0.1667, 0.066], ["N", 0.5, 0.5, 0.066], ["N", 0.6667, 0.8333, 0.066], ["N", 0.5, 0.0, 0.066], ["N", 0.6667, 0.3333, 0.066], ["N", 0.8333, 0.6667, 0.066], ["N", 0.8333, 0.1667, 0.066], ["Ga", 0.0, 0.5, 0.1059], ["Ga", 0.1667, 0.8333, 0.1059], ["Ga", 0.0, 0.0, 0.1059], ["Ga", 0.1667, 0.3333, 0.1059], ["Ga", 0.3333, 0.6667, 0.1059], ["Ga", 0.3333, 0.1667, 0.1059], ["Ga", 0.5, 0.5, 0.1059], ["Ga", 0.6667, 0.8333, 0.1059], ["Ga", 0.5, 0.0, 0.1059], ["Ga", 0.6667, 0.3333, 0.1059], ["Ga", 0.8333, 0.6667, 0.1059], ["Ga", 0.8333, 0.1667, 0.1059], ["N", 0.1667, 0.6667, 0.1189], ["N", 0.3333, 1.0, 0.1189], ["N", 0.1667, 0.1667, 0.1189], ["N", 0.3333, 0.5, 0.1189], ["N", 0.5, 0.8333, 0.1189], ["N", 0.5, 0.3333, 0.1189], ["N", 0.6667, 0.6667, 0.1189], ["N", 0.8333, 1.0, 0.1189], ["N", 0.6667, 0.1667, 0.1189], ["N", 0.8333, 0.5, 0.1189], ["N", 0.0, 0.8333, 0.1189], ["N", 1.0, 0.3333, 0.1189], ["Ga", 0.1667, 0.6667, 0.1588], ["Ga", 0.3333, 1.0, 0.1588], ["Ga", 0.1667, 0.1667, 0.1588], ["Ga", 0.3333, 0.5, 0.1588], ["Ga", 0.5, 0.8333, 0.1588], ["Ga", 0.5, 0.3333, 0.1588], ["Ga", 0.6667, 0.6667, 0.1588], ["Ga", 0.8333, 1.0, 0.1588], ["Ga", 0.6667, 0.1667, 0.1588], ["Ga", 0.8333, 0.5, 0.1588], ["Ga", 0.0, 0.8333, 0.1588], ["Ga", 1.0, 0.3333, 0.1588], ["N", 0.0, 0.5, 0.1718], ["N", 0.1667, 0.8333, 0.1718], ["N", 0.0, 0.0, 0.1718], ["N", 0.1667, 0.3333, 0.1718], ["N", 0.3333, 0.6667, 0.1718], ["N", 0.3333, 0.1667, 0.1718], ["N", 0.5, 0.5, 0.1718], ["N", 0.6667, 0.8333, 0.1718], ["N", 0.5, 0.0, 0.1718], ["N", 0.6667, 0.3333, 0.1718], ["N", 0.8333, 0.6667, 0.1718], ["N", 0.8333, 0.1667, 0.1718], ["Ga", 0.0, 0.5, 0.2117], ["Ga", 0.1667, 0.8333, 0.2117], ["Ga", 0.0, 0.0, 0.2117], ["Ga", 0.1667, 0.3333, 0.2117], ["Ga", 0.3333, 0.6667, 0.2117], ["Ga", 0.3333, 0.1667, 0.2117], ["Ga", 0.5, 0.5, 0.2117], ["Ga", 0.6667, 0.8333, 0.2117], ["Ga", 0.5, 0.0, 0.2117], ["Ga", 0.6667, 0.3333, 0.2117], ["Ga", 0.8333, 0.6667, 0.2117], ["Ga", 0.8333, 0.1667, 0.2117], ["N", 0.1667, 0.6667, 0.2247], ["N", 0.3333, 1.0, 0.2247], ["N", 0.1667, 0.1667, 0.2247], ["N", 0.3333, 0.5, 0.2247], ["N", 0.5, 0.8333, 0.2247], ["N", 0.5, 0.3333, 0.2247], ["N", 0.6667, 0.6667, 0.2247], ["N", 0.8333, 1.0, 0.2247], ["N", 0.6667, 0.1667, 0.2247], ["N", 0.8333, 0.5, 0.2247], ["N", 0.0, 0.8333, 0.2247], ["N", 1.0, 0.3333, 0.2247], ["H", 0.3333, 1.0, 0.2455], ["H", 0.1667, 0.1667, 0.2455], ["H", 0.3333, 0.5, 0.2455], ["H", 0.5, 0.8333, 0.2455], ["H", 0.6667, 0.6667, 0.2455], ["H", 0.6667, 0.1667, 0.2455], ["H", 0.8333, 0.5, 0.2455], ["H", 0.0, 0.8333, 0.2455], ["H", 1.0, 0.3333, 0.2455], ["O", 0.2391, 0.5645, 0.9022], ["Mg", 0.0327, 0.9635, 0.7962], ["B", 0.8178, 0.3204, 0.9602], ["B", 0.8967, 0.0564, 0.6198], ["O", 0.9464, 0.4127, 0.6568], ["O", 0.8988, 0.6684, 0.742], ["O", 0.4303, 0.3565, 0.7554], ["O", 0.1064, 0.0786, 0.6624], ["B", 0.2677, 0.934, 0.7247], ["Mg", 0.5804, 0.7038, 0.7817], ["O", 0.183, 0.2907, 0.8231], ["Mg", 0.9869, 0.4427, 0.7933], ["O", 0.3143, 0.6158, 0.7152], ["B", 0.9039, 0.3807, 0.8498], ["O", 0.0806, 0.6328, 0.821], ["Mg", 0.2294, 0.5416, 0.7521], ["O", 0.163, 0.6272, 0.779], ["O", 0.6181, 0.7882, 0.6071], ["O", 0.8391, 0.8362, 0.785], ["O", 0.4433, 0.3399, 0.6624], ["O", 0.1077, 0.2234, 0.7392], ["B", 0.798, 0.931, 0.7921], ["B", 0.3874, 0.2256, 0.9106], ["B", 0.628, 0.3317, 0.9336], ["O", 0.9263, 0.8457, 0.6633], ["Mg", 0.8761, 0.5886, 0.9378], ["O", 0.8776, 0.0261, 0.6474], ["O", 0.0523, 0.6126, 0.7172], ["O", 0.7868, 0.1904, 0.6761], ["B", 0.9254, 0.5741, 0.73], ["B", 0.5234, 0.5888, 0.9423], ["B", 0.4744, 0.492, 0.7572], ["O", 0.0502, 0.314, 0.9078], ["Mg", 0.7712, 0.2645, 0.7429], ["B", 0.4638, 0.0223, 0.6368], ["O", 0.0143, 0.7064, 0.675], ["Mg", 0.7055, 0.5442, 0.7214], ["O", 0.9052, 0.3318, 0.8756], ["B", 0.9837, 0.6307, 0.8395], ["B", 0.5664, 0.9343, 0.8545], ["Mg", 0.3845, 0.0337, 0.9438], ["O", 0.0587, 0.9878, 0.8353], ["O", 0.4874, 0.97, 0.9671], ["B", 0.4262, 0.8427, 0.9523], ["O", 0.4419, 0.394, 0.8272], ["O", 0.9812, 0.0164, 0.607], ["O", 0.3317, 0.0064, 0.6445], ["B", 0.5621, 0.9767, 0.7163], ["O", 0.7194, 0.2444, 0.7823], ["Mg", 0.087, 0.1804, 0.6978], ["B", 0.961, 0.2509, 0.8839], ["Mg", 0.6219, 0.5165, 0.6537], ["O", 0.3293, 0.1467, 0.8875], ["B", 0.7183, 0.3611, 0.7922], ["Mg", 0.7419, 0.1149, 0.8072], ["O", 0.6642, 0.9037, 0.7903], ["B", 0.9629, 0.9837, 0.6584], ["O", 0.5603, 0.0547, 0.6572], ["O", 0.8987, 0.0606, 0.8025], ["O", 0.5373, 0.535, 0.6097], ["O", 0.8329, 0.4895, 0.7888], ["B", 0.226, 0.0094, 0.8921], ["O", 0.3789, 0.7137, 0.9637], ["O", 0.178, 0.8863, 0.6084], ["B", 0.2458, 0.4725, 0.6222], ["O", 0.6345, 0.0421, 0.8403], ["O", 0.5864, 0.1165, 0.7208], ["O", 0.3228, 0.2851, 0.9239], ["O", 0.8396, 0.1294, 0.6089], ["O", 0.9196, 0.4808, 0.6093], ["O", 0.143, 0.8307, 0.7927], ["O", 0.8306, 0.6967, 0.964], ["O", 0.8336, 0.2104, 0.9641], ["O", 0.595, 0.6716, 0.6491], ["B", 0.921, 0.3042, 0.6744], ["O", 0.6013, 0.3447, 0.8061], ["B", 0.841, 0.3986, 0.6388], ["O", 0.5016, 0.2218, 0.923], ["O", 0.2926, 0.2554, 0.7015], ["O", 0.1942, 0.8689, 0.961], ["O", 0.3064, 0.1429, 0.6097], ["O", 0.8627, 0.152, 0.739], ["B", 0.3328, 0.7333, 0.704], ["O", 0.9034, 0.0181, 0.7051], ["O", 0.6333, 0.5793, 0.804], ["O", 0.5255, 0.2837, 0.7025], ["B", 0.287, 0.2598, 0.9515], ["O", 0.6693, 0.9544, 0.7188], ["O", 0.2191, 0.9712, 0.9192], ["O", 0.6155, 0.5923, 0.7507], ["O", 0.5216, 0.6436, 0.9203], ["O", 0.8664, 0.6745, 0.6054], ["O", 0.426, 0.874, 0.711], ["Mg", 0.0049, 0.1362, 0.8367], ["O", 0.7243, 0.2655, 0.6356], ["B", 0.1363, 0.702, 0.7965], ["O", 0.9216, 0.4591, 0.962], ["O", 0.2316, 0.7132, 0.6839], ["Mg", 0.266, 0.2685, 0.6396], ["B", 0.6931, 0.1675, 0.6554], ["B", 0.8169, 0.0388, 0.7194], ["B", 0.1369, 0.8437, 0.9347], ["B", 0.5843, 0.6714, 0.6224], ["O", 0.2517, 0.4511, 0.6492], ["O", 0.0392, 0.7318, 0.9235], ["B", 0.8316, 0.8262, 0.9623], ["O", 0.0291, 0.3201, 0.6898], ["O", 0.4841, 0.0121, 0.6103], ["O", 0.4988, 0.8271, 0.8688], ["O", 0.9533, 0.1408, 0.8729], ["O", 0.7682, 0.6235, 0.6857], ["B", 0.892, 0.7188, 0.6758], ["O", 0.9569, 0.9477, 0.9638], ["B", 0.2718, 0.0112, 0.6184], ["O", 0.3281, 0.1732, 0.9644], ["O", 0.1822, 0.0292, 0.7687], ["O", 0.399, 0.5516, 0.7683], ["Mg", 0.4235, 0.7312, 0.903], ["O", 0.7055, 0.8214, 0.9644], ["Mg", 0.7928, 0.6397, 0.7761], ["B", 0.1471, 0.4422, 0.9058], ["Mg", 0.1473, 0.9162, 0.6654], ["O", 0.2532, 0.8726, 0.7497], ["O", 0.0262, 0.3654, 0.7597], ["O", 0.2083, 0.3474, 0.6077], ["O", 0.1446, 0.9167, 0.8732], ["O", 0.2168, 0.3169, 0.9632], ["B", 0.4121, 0.293, 0.6883], ["B", 0.197, 0.9153, 0.7695], ["O", 0.6735, 0.296, 0.9594], ["O", 0.3551, 0.0782, 0.7232], ["B", 0.8628, 0.5658, 0.617], ["O", 0.7924, 0.5024, 0.6406], ["B", 0.006, 0.2478, 0.7464], ["O", 0.8978, 0.5047, 0.8509], ["B", 0.5682, 0.4463, 0.8111], ["B", 0.0615, 0.8883, 0.8505], ["Mg", 0.1824, 0.5088, 0.6794], ["O", 0.4113, 0.8662, 0.926], ["B", 0.1084, 0.7146, 0.6964], ["O", 0.517, 0.5127, 0.9626], ["B", 0.3115, 0.3411, 0.8239], ["Mg", 0.2689, 0.1982, 0.7424], ["O", 0.976, 0.7476, 0.8444], ["O", 0.912, 0.3176, 0.8265], ["B", 0.4907, 0.161, 0.7148], ["O", 0.8141, 0.4395, 0.7275], ["O", 0.1753, 0.8714, 0.7043], ["O", 0.7062, 0.4498, 0.9219], ["O", 0.2693, 0.5926, 0.6096]]}, "structure_after_r2scan": {"lattice_angstrom": [[9.567, 5.524, 0.0], [-9.567, 5.524, 0.0], [0.0, 0.0, 49.072]], "sites_fractional": [["Ga", 0.0083, 0.5051, 0.5738], ["Ga", 0.1716, 0.8443, 0.572], ["Ga", 0.998, 0.0002, 0.5709], ["Ga", 0.1734, 0.3369, 0.572], ["Ga", 0.3357, 0.6631, 0.5746], ["Ga", 0.3314, 0.1677, 0.5713], ["Ga", 0.5044, 0.5048, 0.5721], ["Ga", 0.6567, 0.8239, 0.5717], ["Ga", 0.5008, 0.0023, 0.5727], ["Ga", 0.6706, 0.3347, 0.5657], ["Ga", 0.8398, 0.6721, 0.5688], ["Ga", 0.839, 0.1612, 0.5743], ["N", 0.1693, 0.6738, 0.5603], ["N", 0.3397, 0.0071, 0.558], ["N", 0.1671, 0.1685, 0.5583], ["N", 0.3386, 0.5018, 0.5579], ["N", 0.4946, 0.8352, 0.5591], ["N", 0.5017, 0.3341, 0.5592], ["N", 0.6706, 0.6656, 0.5575], ["N", 0.8253, 0.9924, 0.5585], ["N", 0.6734, 0.1674, 0.56], ["N", 0.8387, 0.5008, 0.5579], ["N", 0.0057, 0.8391, 0.5576], ["N", 0.0027, 0.3352, 0.5607], ["Ga", 0.1676, 0.6681, 0.5201], ["Ga", 0.3343, 0.0006, 0.5189], ["Ga", 0.1666, 0.1672, 0.5189], ["Ga", 0.3339, 0.5009, 0.519], ["Ga", 0.498, 0.8327, 0.5196], ["Ga", 0.4984, 0.3336, 0.5186], ["Ga", 0.6668, 0.6669, 0.5185], ["Ga", 0.8316, 0.9983, 0.5192], ["Ga", 0.6676, 0.1643, 0.519], ["Ga", 0.8357, 0.5014, 0.5181], ["Ga", 0.0018, 0.8351, 0.5184], ["Ga", 0.0005, 0.3338, 0.52], ["N", 0.0, 0.5, 0.5058], ["N", 0.1667, 0.8333, 0.5058], ["N", 0.0, 0.0, 0.5058], ["N", 0.1667, 0.3333, 0.5058], ["N", 0.3333, 0.6667, 0.5058], ["N", 0.3333, 0.1667, 0.5058], ["N", 0.5, 0.5, 0.5058], ["N", 0.6667, 0.8333, 0.5058], ["N", 0.5, 0.0, 0.5058], ["N", 0.6667, 0.3333, 0.5058], ["N", 0.8333, 0.6667, 0.5058], ["N", 0.8333, 0.1667, 0.5058], ["Ga", 0.0, 0.5, 0.4659], ["Ga", 0.1667, 0.8333, 0.4659], ["Ga", 0.0, 0.0, 0.4659], ["Ga", 0.1667, 0.3333, 0.4659], ["Ga", 0.3333, 0.6667, 0.4659], ["Ga", 0.3333, 0.1667, 0.4659], ["Ga", 0.5, 0.5, 0.4659], ["Ga", 0.6667, 0.8333, 0.4659], ["Ga", 0.5, 0.0, 0.4659], ["Ga", 0.6667, 0.3333, 0.4659], ["Ga", 0.8333, 0.6667, 0.4659], ["Ga", 0.8333, 0.1667, 0.4659], ["N", 0.1667, 0.6667, 0.4529], ["N", 0.3333, 1.0, 0.4529], ["N", 0.1667, 0.1667, 0.4529], ["N", 0.3333, 0.5, 0.4529], ["N", 0.5, 0.8333, 0.4529], ["N", 0.5, 0.3333, 0.4529], ["N", 0.6667, 0.6667, 0.4529], ["N", 0.8333, 1.0, 0.4529], ["N", 0.6667, 0.1667, 0.4529], ["N", 0.8333, 0.5, 0.4529], ["N", 0.0, 0.8333, 0.4529], ["N", 1.0, 0.3333, 0.4529], ["Ga", 0.1667, 0.6667, 0.413], ["Ga", 0.3333, 1.0, 0.413], ["Ga", 0.1667, 0.1667, 0.413], ["Ga", 0.3333, 0.5, 0.413], ["Ga", 0.5, 0.8333, 0.413], ["Ga", 0.5, 0.3333, 0.413], ["Ga", 0.6667, 0.6667, 0.413], ["Ga", 0.8333, 1.0, 0.413], ["Ga", 0.6667, 0.1667, 0.413], ["Ga", 0.8333, 0.5, 0.413], ["Ga", 0.0, 0.8333, 0.413], ["Ga", 1.0, 0.3333, 0.413], ["N", 0.0, 0.5, 0.3999], ["N", 0.1667, 0.8333, 0.3999], ["N", 0.0, 0.0, 0.3999], ["N", 0.1667, 0.3333, 0.3999], ["N", 0.3333, 0.6667, 0.3999], ["N", 0.3333, 0.1667, 0.3999], ["N", 0.5, 0.5, 0.3999], ["N", 0.6667, 0.8333, 0.3999], ["N", 0.5, 0.0, 0.3999], ["N", 0.6667, 0.3333, 0.3999], ["N", 0.8333, 0.6667, 0.3999], ["N", 0.8333, 0.1667, 0.3999], ["Ga", 0.0, 0.5, 0.3601], ["Ga", 0.1667, 0.8333, 0.3601], ["Ga", 0.0, 0.0, 0.3601], ["Ga", 0.1667, 0.3333, 0.3601], ["Ga", 0.3333, 0.6667, 0.3601], ["Ga", 0.3333, 0.1667, 0.3601], ["Ga", 0.5, 0.5, 0.3601], ["Ga", 0.6667, 0.8333, 0.3601], ["Ga", 0.5, 0.0, 0.3601], ["Ga", 0.6667, 0.3333, 0.3601], ["Ga", 0.8333, 0.6667, 0.3601], ["Ga", 0.8333, 0.1667, 0.3601], ["N", 0.1667, 0.6667, 0.347], ["N", 0.3333, 1.0, 0.347], ["N", 0.1667, 0.1667, 0.347], ["N", 0.3333, 0.5, 0.347], ["N", 0.5, 0.8333, 0.347], ["N", 0.5, 0.3333, 0.347], ["N", 0.6667, 0.6667, 0.347], ["N", 0.8333, 1.0, 0.347], ["N", 0.6667, 0.1667, 0.347], ["N", 0.8333, 0.5, 0.347], ["N", 0.0, 0.8333, 0.347], ["N", 1.0, 0.3333, 0.347], ["H", 0.3333, 1.0, 0.3262], ["H", 0.1667, 0.1667, 0.3262], ["H", 0.3333, 0.5, 0.3262], ["H", 0.5, 0.8333, 0.3262], ["H", 0.6667, 0.6667, 0.3262], ["H", 0.6667, 0.1667, 0.3262], ["H", 0.8333, 0.5, 0.3262], ["H", 0.0, 0.8333, 0.3262], ["H", 1.0, 0.3333, 0.3262], ["Ga", 0.9966, 0.497, 0.9987], ["Ga", 0.167, 0.8362, 0.9981], ["Ga", 0.9985, 0.9978, 0.9998], ["Ga", 0.173, 0.331, 0.9985], ["Ga", 0.3391, 0.6719, 0.9995], ["Ga", 0.3293, 0.1646, 0.0015], ["Ga", 0.5027, 0.5058, 0.0005], ["Ga", 0.6681, 0.834, 0.0004], ["Ga", 0.5014, 0.9965, 0.0033], ["Ga", 0.6608, 0.3292, 0.0012], ["Ga", 0.8327, 0.6677, 0.0013], ["Ga", 0.8349, 0.1671, 0.0001], ["N", 0.1648, 0.6658, 0.0107], ["N", 0.333, 0.9997, 0.0135], ["N", 0.1627, 0.1627, 0.0136], ["N", 0.3341, 0.5021, 0.0124], ["N", 0.5043, 0.8321, 0.015], ["N", 0.4987, 0.335, 0.0126], ["N", 0.6673, 0.6669, 0.0144], ["N", 0.8341, 0.0033, 0.0133], ["N", 0.6674, 0.1681, 0.0138], ["N", 0.8298, 0.4976, 0.0126], ["N", 0.0024, 0.8323, 0.0135], ["N", 0.0065, 0.3359, 0.0117], ["Ga", 0.1663, 0.6669, 0.0518], ["Ga", 0.3323, 0.9994, 0.0531], ["Ga", 0.1651, 0.1659, 0.053], ["Ga", 0.3331, 0.5004, 0.0524], ["Ga", 0.501, 0.8325, 0.0538], ["Ga", 0.5001, 0.334, 0.053], ["Ga", 0.6667, 0.667, 0.0534], ["Ga", 0.8334, 0.0005, 0.0528], ["Ga", 0.6672, 0.1669, 0.0534], ["Ga", 0.8331, 0.5002, 0.0529], ["Ga", 0.0011, 0.8338, 0.0528], ["Ga", 0.0017, 0.334, 0.0521], ["N", 0.0, 0.5, 0.066], ["N", 0.1667, 0.8333, 0.066], ["N", 0.0, 0.0, 0.066], ["N", 0.1667, 0.3333, 0.066], ["N", 0.3333, 0.6667, 0.066], ["N", 0.3333, 0.1667, 0.066], ["N", 0.5, 0.5, 0.066], ["N", 0.6667, 0.8333, 0.066], ["N", 0.5, 0.0, 0.066], ["N", 0.6667, 0.3333, 0.066], ["N", 0.8333, 0.6667, 0.066], ["N", 0.8333, 0.1667, 0.066], ["Ga", 0.0, 0.5, 0.1059], ["Ga", 0.1667, 0.8333, 0.1059], ["Ga", 0.0, 0.0, 0.1059], ["Ga", 0.1667, 0.3333, 0.1059], ["Ga", 0.3333, 0.6667, 0.1059], ["Ga", 0.3333, 0.1667, 0.1059], ["Ga", 0.5, 0.5, 0.1059], ["Ga", 0.6667, 0.8333, 0.1059], ["Ga", 0.5, 0.0, 0.1059], ["Ga", 0.6667, 0.3333, 0.1059], ["Ga", 0.8333, 0.6667, 0.1059], ["Ga", 0.8333, 0.1667, 0.1059], ["N", 0.1667, 0.6667, 0.1189], ["N", 0.3333, 1.0, 0.1189], ["N", 0.1667, 0.1667, 0.1189], ["N", 0.3333, 0.5, 0.1189], ["N", 0.5, 0.8333, 0.1189], ["N", 0.5, 0.3333, 0.1189], ["N", 0.6667, 0.6667, 0.1189], ["N", 0.8333, 1.0, 0.1189], ["N", 0.6667, 0.1667, 0.1189], ["N", 0.8333, 0.5, 0.1189], ["N", 0.0, 0.8333, 0.1189], ["N", 1.0, 0.3333, 0.1189], ["Ga", 0.1667, 0.6667, 0.1588], ["Ga", 0.3333, 1.0, 0.1588], ["Ga", 0.1667, 0.1667, 0.1588], ["Ga", 0.3333, 0.5, 0.1588], ["Ga", 0.5, 0.8333, 0.1588], ["Ga", 0.5, 0.3333, 0.1588], ["Ga", 0.6667, 0.6667, 0.1588], ["Ga", 0.8333, 1.0, 0.1588], ["Ga", 0.6667, 0.1667, 0.1588], ["Ga", 0.8333, 0.5, 0.1588], ["Ga", 0.0, 0.8333, 0.1588], ["Ga", 1.0, 0.3333, 0.1588], ["N", 0.0, 0.5, 0.1718], ["N", 0.1667, 0.8333, 0.1718], ["N", 0.0, 0.0, 0.1718], ["N", 0.1667, 0.3333, 0.1718], ["N", 0.3333, 0.6667, 0.1718], ["N", 0.3333, 0.1667, 0.1718], ["N", 0.5, 0.5, 0.1718], ["N", 0.6667, 0.8333, 0.1718], ["N", 0.5, 0.0, 0.1718], ["N", 0.6667, 0.3333, 0.1718], ["N", 0.8333, 0.6667, 0.1718], ["N", 0.8333, 0.1667, 0.1718], ["Ga", 0.0, 0.5, 0.2117], ["Ga", 0.1667, 0.8333, 0.2117], ["Ga", 0.0, 0.0, 0.2117], ["Ga", 0.1667, 0.3333, 0.2117], ["Ga", 0.3333, 0.6667, 0.2117], ["Ga", 0.3333, 0.1667, 0.2117], ["Ga", 0.5, 0.5, 0.2117], ["Ga", 0.6667, 0.8333, 0.2117], ["Ga", 0.5, 0.0, 0.2117], ["Ga", 0.6667, 0.3333, 0.2117], ["Ga", 0.8333, 0.6667, 0.2117], ["Ga", 0.8333, 0.1667, 0.2117], ["N", 0.1667, 0.6667, 0.2247], ["N", 0.3333, 1.0, 0.2247], ["N", 0.1667, 0.1667, 0.2247], ["N", 0.3333, 0.5, 0.2247], ["N", 0.5, 0.8333, 0.2247], ["N", 0.5, 0.3333, 0.2247], ["N", 0.6667, 0.6667, 0.2247], ["N", 0.8333, 1.0, 0.2247], ["N", 0.6667, 0.1667, 0.2247], ["N", 0.8333, 0.5, 0.2247], ["N", 0.0, 0.8333, 0.2247], ["N", 1.0, 0.3333, 0.2247], ["H", 0.3333, 1.0, 0.2455], ["H", 0.1667, 0.1667, 0.2455], ["H", 0.3333, 0.5, 0.2455], ["H", 0.5, 0.8333, 0.2455], ["H", 0.6667, 0.6667, 0.2455], ["H", 0.6667, 0.1667, 0.2455], ["H", 0.8333, 0.5, 0.2455], ["H", 0.0, 0.8333, 0.2455], ["H", 1.0, 0.3333, 0.2455], ["O", 0.251, 0.5504, 0.9041], ["Mg", 0.0591, 0.9625, 0.7946], ["B", 0.817, 0.3215, 0.9601], ["B", 0.9202, 0.0634, 0.6213], ["O", 0.9842, 0.4339, 0.6571], ["O", 0.9323, 0.6698, 0.7443], ["O", 0.4546, 0.3491, 0.7589], ["O", 0.1263, 0.0624, 0.667], ["B", 0.3366, 0.9434, 0.728], ["Mg", 0.6145, 0.7045, 0.7817], ["O", 0.2132, 0.291, 0.8229], ["Mg", 0.0225, 0.4454, 0.7944], ["O", 0.354, 0.6355, 0.7159], ["B", 0.9262, 0.376, 0.8496], ["O", 0.1103, 0.6298, 0.8216], ["Mg", 0.2646, 0.5449, 0.7525], ["O", 0.1969, 0.6277, 0.7797], ["O", 0.553, 0.7322, 0.6019], ["O", 0.8633, 0.8342, 0.7845], ["O", 0.4936, 0.3741, 0.6655], ["O", 0.1421, 0.2303, 0.7387], ["B", 0.8257, 0.9316, 0.7917], ["B", 0.3878, 0.2262, 0.9103], ["B", 0.6272, 0.3341, 0.9336], ["O", 0.9227, 0.8377, 0.6621], ["Mg", 0.8777, 0.5909, 0.9373], ["O", 0.9195, 0.0467, 0.649], ["O", 0.0892, 0.6224, 0.7185], ["O", 0.8226, 0.2076, 0.6748], ["B", 0.9622, 0.58, 0.7315], ["B", 0.5343, 0.5947, 0.9426], ["B", 0.5026, 0.4857, 0.7593], ["O", 0.059, 0.3009, 0.9091], ["Mg", 0.8153, 0.2756, 0.7456], ["B", 0.4935, 0.0403, 0.636], ["O", 0.0565, 0.7462, 0.6797], ["Mg", 0.7375, 0.536, 0.7239], ["O", 0.9252, 0.3275, 0.8755], ["B", 0.0089, 0.6264, 0.839], ["B", 0.5847, 0.9282, 0.855], ["Mg", 0.3893, 0.035, 0.9435], ["O", 0.0821, 0.9828, 0.8339], ["O", 0.491, 0.9711, 0.9668], ["B", 0.4294, 0.8428, 0.9521], ["O", 0.4717, 0.3963, 0.8285], ["O", 0.9875, 0.0085, 0.6071], ["O", 0.3608, 0.0226, 0.6439], ["B", 0.5988, 0.9946, 0.7179], ["O", 0.7413, 0.2395, 0.7834], ["Mg", 0.1185, 0.185, 0.6968], ["B", 0.9787, 0.2442, 0.8838], ["Mg", 0.6753, 0.5547, 0.6598], ["O", 0.33, 0.1463, 0.8873], ["B", 0.7468, 0.3583, 0.794], ["Mg", 0.7667, 0.1095, 0.8074], ["O", 0.6923, 0.9054, 0.7899], ["B", 0.9871, 0.9816, 0.6601], ["O", 0.5927, 0.079, 0.6562], ["O", 0.9283, 0.0609, 0.8017], ["O", 0.5118, 0.5009, 0.6097], ["O", 0.8626, 0.485, 0.7894], ["B", 0.2322, 0.0073, 0.8919], ["O", 0.384, 0.7142, 0.9637], ["O", 0.2009, 0.9037, 0.608], ["B", 0.2423, 0.4752, 0.621], ["O", 0.6594, 0.0335, 0.8407], ["O", 0.633, 0.1367, 0.7216], ["O", 0.3244, 0.2873, 0.9235], ["O", 0.8569, 0.1325, 0.6103], ["O", 0.9409, 0.5027, 0.6103], ["O", 0.1798, 0.8319, 0.7936], ["O", 0.8345, 0.7004, 0.9638], ["O", 0.8319, 0.2111, 0.9639], ["O", 0.6152, 0.6723, 0.645], ["B", 0.9581, 0.3201, 0.6737], ["O", 0.634, 0.3461, 0.8088], ["B", 0.8786, 0.4252, 0.6398], ["O", 0.5025, 0.2236, 0.9226], ["O", 0.3282, 0.2595, 0.7017], ["O", 0.199, 0.8712, 0.9612], ["O", 0.333, 0.1598, 0.6098], ["O", 0.8939, 0.1523, 0.7399], ["B", 0.3674, 0.7515, 0.7054], ["O", 0.9341, 0.0203, 0.7062], ["O", 0.6653, 0.5802, 0.8055], ["O", 0.5689, 0.3081, 0.7055], ["B", 0.2892, 0.2624, 0.9512], ["O", 0.6984, 0.9614, 0.7182], ["O", 0.2239, 0.9716, 0.9193], ["O", 0.6442, 0.5824, 0.7523], ["O", 0.5376, 0.6504, 0.9204], ["O", 0.858, 0.6746, 0.6056], ["O", 0.456, 0.896, 0.7137], ["Mg", 0.0342, 0.1346, 0.8362], ["O", 0.7592, 0.2932, 0.636], ["B", 0.1709, 0.7026, 0.7973], ["O", 0.9209, 0.46, 0.9618], ["O", 0.2678, 0.7326, 0.6852], ["Mg", 0.3605, 0.3444, 0.6346], ["B", 0.7274, 0.1903, 0.6548], ["B", 0.8468, 0.0415, 0.72], ["B", 0.142, 0.8442, 0.9348], ["B", 0.5658, 0.6436, 0.6203], ["O", 0.2887, 0.4873, 0.6468], ["O", 0.0452, 0.7308, 0.9238], ["B", 0.834, 0.8295, 0.9622], ["O", 0.0676, 0.3318, 0.688], ["O", 0.5133, 0.0228, 0.6098], ["O", 0.5084, 0.8222, 0.8691], ["O", 0.9763, 0.1381, 0.872], ["O", 0.8065, 0.6394, 0.6905], ["B", 0.9258, 0.7401, 0.679], ["O", 0.9583, 0.9517, 0.9637], ["B", 0.293, 0.0268, 0.6188], ["O", 0.3306, 0.1761, 0.9641], ["O", 0.2125, 0.0255, 0.7685], ["O", 0.4307, 0.5515, 0.769], ["Mg", 0.4289, 0.7269, 0.9031], ["O", 0.7066, 0.8223, 0.9644], ["Mg", 0.8234, 0.6375, 0.7778], ["B", 0.158, 0.4285, 0.908], ["Mg", 0.2078, 0.9473, 0.6725], ["O", 0.3242, 0.8949, 0.7543], ["O", 0.0541, 0.3655, 0.7601], ["O", 0.2109, 0.3465, 0.6089], ["O", 0.1582, 0.9106, 0.8732], ["O", 0.2176, 0.3185, 0.9628], ["B", 0.4535, 0.3134, 0.6902], ["B", 0.2421, 0.9215, 0.7713], ["O", 0.6724, 0.2975, 0.9594], ["O", 0.4036, 0.0922, 0.7244], ["B", 0.8796, 0.583, 0.6185], ["O", 0.8325, 0.5313, 0.6441], ["B", 0.0377, 0.2488, 0.7469], ["O", 0.9208, 0.5004, 0.8503], ["B", 0.6006, 0.448, 0.8131], ["B", 0.0813, 0.8828, 0.8495], ["Mg", 0.2174, 0.5278, 0.6795], ["O", 0.4148, 0.8639, 0.9256], ["B", 0.1469, 0.7348, 0.7], ["O", 0.5201, 0.514, 0.9628], ["B", 0.3418, 0.3426, 0.8244], ["Mg", 0.2986, 0.1961, 0.7427], ["O", 0.9989, 0.7423, 0.843], ["O", 0.9368, 0.3138, 0.8266], ["B", 0.5374, 0.1831, 0.717], ["O", 0.8541, 0.444, 0.7282], ["O", 0.222, 0.8825, 0.7107], ["O", 0.7056, 0.4522, 0.9219], ["O", 0.2307, 0.5725, 0.6054]]}, "definitions": "The barrier for holes is the channel's valence edge less the insulator's, and that for electrons is the insulator's conduction edge less the channel's. By our own rule, the glass's valence edge passes over one filled level for every 20 anions, which in oxides usually puts it 0.2 to 0.7 eV under the highest, and with nitrogen can put it further. Its conduction edge passes over up to as many empty levels that are spread over fewer than ten atoms.", "run_times": ["r²SCAN and HSE06 on the channel's crystal (4 atoms): 11 s on 16 vCPUs (Intel Xeon).", "melt, quench and vibrations of the glass with PET-MAD, 6 runs (134 atoms): 1,588 to 3,494 s each on 4 vCPUs (AMD EPYC, Intel Xeon).", "r²SCAN relaxation of the glass in the DFT code, 6 runs (134 atoms): 339 to 1,558 s each on 16 vCPUs (AMD EPYC, Intel Xeon).", "levels of the glass in the DFT code, once with HSE06 and twice with dielectric-dependent PBE0, 6 runs (134 atoms): 281 to 859 s each on 16 vCPUs (AMD EPYC, Intel Xeon).", "melt and quench of the insulator on the channel with PET-MAD, 10 runs (318 atoms): 852 to 3,114 s each on 16 vCPUs (AMD EPYC, Intel Xeon).", "r²SCAN relaxation of the stack in the DFT code, 10 runs (408 atoms): 630 to 1,819 s each on 16 vCPUs (AMD EPYC, Intel Xeon)."]}